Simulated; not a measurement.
{"formula": "Sr3GeS4", "space_group": "Pmn2_1", "property": "relaxed structure and formation energy", "method": {"name": "r²SCAN+rVV10", "program": "dft", "known_error": "On compounds with a large volume per atom in our tests, it missed measured formation enthalpies by 0.06 eV per atom and volumes by 1.7% on average. Its competing phases and elements may have used any of our builds. Put on one zero, their energies agreed within 0.13 meV per atom in nine of ten, but about one magnetic run in fifty ended in another state."}, "notes": ["A learned potential took the relaxation's first steps, and DFT finished it. No distortion of lower symmetry was looked for, except any that an order of spins or orbitals brings, so the crystal may be unstable against one.", "The hull is built from a list of measured and predicted phases of these elements, in the same method. Most of those were relaxed by a learned potential and then loosely by DFT, which in a few left the potential's cell as it was.", "A label such as Sr1 counts that element's sites, in the structure's order.", "The gap in r²SCAN+rVV10 is typically 20 to 30% too narrow, by our tests."], "values": {"formation_energy_eV_per_atom": -1.913, "energy_above_hull_meV_per_atom": 56, "cohesive_energy_eV_per_atom": 4.69, "band_gap_eV": 2.33, "gap_is_direct": true, "least_direct_gap_eV": 2.33, "density_g_per_cm3": 3.65, "volume_Å3_per_atom": 26.34, "magnetic_order": "none", "dimensions_of_bonding": 3, "is_polar": true, "nearest_neighbours_Å": {"Ge–S": 2.39, "Sr–S": 2.97}, "neighbours": {"Sr1": "6 S at 2.98 to 3.02 Å [SrS₆ octahedron, angles 74 to 105°]", "Sr2": "6 S (1 at 2.97, 2 at 2.98 and 3 at 2.99 Å) [SrS₆ octahedron, angles 81 to 98°]", "Ge": "4 S (2 at 2.39 and 2 at 2.96 Å, the nearest two 99° apart) [GeS₄, with angles of 93, 99 and 171°]", "S1": "1 Ge at 2.39 Å and 4 Sr (2 at 2.99, 1 at 3.00 and 1 at 3.02 Å)", "S2": "1 Ge at 2.39 Å and 4 Sr (3 at 2.99 and 1 at 3.02 Å)", "S3": "1 Ge at 2.96 Å and 5 Sr (1 at 2.97, 3 at 2.98 and 1 at 2.99 Å)"}, "shortest_distances_of_other_pairs_Å": {"Sr–Ge": 3.94}, "lowest_mixture_of_other_formulas": [{"formula": "SrS", "space_group": "Fm-3m", "share_of_atoms": 0.5, "formation_energy_eV_per_atom": -2.489, "structure_is_from": "the Materials Project"}, {"formula": "Sr2GeS4", "space_group": "P2_1/m", "share_of_atoms": 0.438, "formation_energy_eV_per_atom": -1.655, "structure_is_from": "the Materials Project"}, {"formula": "Ge", "share_of_atoms": 0.062}], "energy_above_that_mixture_meV_per_atom": 56}, "structure": {"cell": {"a": 11.847, "b": 5.963, "c": 5.966}, "sites": [["Sr", "2a", 0, 0.2444, 0], ["Sr", "4b", 0.2499, 0.249, 0.4967], ["Ge", "2a", 0, 0.7767, 0.4672], ["S", "2a", 0, 0.1764, 0.4975], ["S", "2a", 0, 0.7471, 0.068], ["S", "4b", 0.2487, 0.7496, 0.4949]], "relaxed_in": "r²SCAN+rVV10", "before_relaxation": {"source": "a calculated one from the Alexandria database", "space_group": "Pmn2_1", "cell": {"a": 11.936, "b": 6.017, "c": 6.02}, "sites": [["Sr", "2a", 0, 0.2442, 0], ["Sr", "4b", 0.2499, 0.2486, 0.4972], ["Ge", "2a", 0, 0.78, 0.4637], ["S", "2a", 0, 0.1819, 0.4962], ["S", "2a", 0, 0.7483, 0.0622], ["S", "4b", 0.2483, 0.7493, 0.4951]]}}, "notes_on_the_results": {"notes": ["Through its 6 S, Sr1 shares edges with 8 Sr and 1 Ge, and corners with 4 Sr (Sr–S–Sr 164 to 165°) and 4 Ge. Through its 6 S, Sr2 shares edges with 8 Sr and 2 Ge, and corners with 6 Sr (Sr–S–Sr 163 to 179°) and 2 Ge. Through its 4 S, Ge shares edges with 5 Sr, and corners with 8 Sr.", "The formation energy is relative to fcc Sr (ferromagnetic in r²SCAN+rVV10, unlike the real metal; the moments lower that metal by about 8 meV per Sr atom), diamond Ge and orthorhombic S₈.", "Learned potentials relaxed some other structures of this formula and put them higher, and DFT didn't calculate them. The nearest is in space group Pmmm, and is estimated to lie about 60 meV per atom higher.", "The relaxed crystal is itself among the listed phases, one from Alexandria.", "No moments survive from a start with parallel spins.", "The band gap is direct, at the zone-boundary point k = (0.5, 0.5, 0.5). Here k is in the reciprocal axes of the conventional cell."]}, "run_times": {"relaxation_and_ground_state": ["The learned potential PET-MAD, first guess at the structure, which DFT may not use (16 atoms): 13 s on 4 vCPUs (AMD EPYC).", "r²SCAN+rVV10 single point (16 atoms, 24 k-points, spin-polarised): 34 s on 4 vCPUs (AMD EPYC).", "r²SCAN+rVV10 single point (16 atoms, 100 k-points): 13 s on 16 vCPUs (AMD EPYC).", "r²SCAN+rVV10 relaxation (16 atoms, 24 k-points, 5 steps): 11 s on 16 vCPUs (AMD EPYC).", "r²SCAN+rVV10 single point with band energies (16 atoms, 24 k-points, bands at 57 k-points): 21 s on 16 vCPUs (AMD EPYC).", "r²SCAN+rVV10 single point with band energies (16 atoms, 24 k-points, bands at 14 k-points): 27 s on 4 vCPUs (AMD EPYC).", "Together these used 17 vCPU-minutes."]}}